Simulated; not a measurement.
{"material": "amorphous SiO₂/largely crystalline HfO₂ with an oxide layer of 50% Ga and 50% V", "family": "dipole layers between amorphous silica and largely crystalline hafnia", "design": {"dopant": "V", "codopant": "Ga", "share": 50}, "added_cations_1e14_per_cm2": {"Ga": 3.63, "V": 3.63}, "method": "Learned potentials made this structure. NEP89 quenched the two films, and PET-MAD relaxed them, and then, with every mass set to 25 u, melted the middle of the stack at 5000 K, held it at 3200 K for 4.5 ps, cooled it to 1400 K in 9 ps and then to 100 K, and relaxed it. r²SCAN at 500 eV (PAW, Γ point, dipole correction) then relaxed it for up to 12 steps, towards 0.12 eV/Å. Atoms tagged 0 stayed where the potentials put them, and those tagged 2 moved as one body. The undoped stacks' and crystalline oxides' values were calculated beforehand in the DFT code, with the same PAW files. A threshold shift is the vacuum step of a blank, which is the same stack with a layer of HfO₂, less this stack's.", "check_against_measurements": "This method missed its check: for six elements, differences between mean shifts were 0.32 V off, where 0.25 was allowed and predicting no change gives 0.44. That supports a large change's direction, and not its size. The other quantities are unchecked. No measured shift was compared for Ga. No measured shift was compared for V.", "limits": "There is no silicon channel, gate metal or fixed charge, and the layer was put at the interface by hand. The potentials have no explicit long-range electrostatics. PET-MAD's energies favour large dipoles more than r²SCAN's do, so it probably exaggerates differences between layers. The slab's free faces can set its gap. The melt's height is fixed by an assumed volume for each oxide, which the added thickness mostly repeats.", "note": "This is one small glass. Its step scatters from glass to glass by 0.6 to 1.2 V, depending on the layer, so only the mean of many is a prediction. A state's shares are as the DFT code divides it among the atoms, and another division would give other shares.", "zero_of_the_shifts": "The blank only adds HfO₂ to HfO₂, which should shift nothing, yet its vacuum step lies 0.26 ± 0.05 V from that of the stack with no layer, for an unknown cause. So the zero of these shifts is unsure by about that much, and those from the blank were mostly more negative than the measured ones. This layer's mean shift is negative from the blank and positive from the stack with no layer, so the calculation doesn't show which way it moves a threshold.", "threshold_shift_of_all_cells_V": {"mean": -0.063, "standard_error": 0.073, "cells": 124, "mean_from_the_stack_with_no_layer": 0.216}, "r2SCAN": {"vacuum_step_hafnia_less_silica_eV": -0.877, "slab_gap_eV": 1.716, "highest_filled_state_shares": {"O": 0.95, "Si": 0.0, "Hf": 0.05, "Ga": 0.0, "V": 0.0}, "lowest_empty_state_shares": {"O": 0.25, "Si": 0.0, "Hf": 0.01, "Ga": 0.0, "V": 0.74}, "threshold_shift_V": -0.812, "largest_force_left_eV_per_angstrom": 0.094, "dopants": {"Ga": {"effective_coordination_number": 3.85, "oxygen_bond_angstrom": 1.841, "share_of_its_oxygens_on_Si": 0.21, "share_of_its_oxygens_on_Hf": 0.64}, "V": {"effective_coordination_number": 4.08, "oxygen_bond_angstrom": 1.737, "share_of_its_oxygens_on_Si": 0.13, "share_of_its_oxygens_on_Hf": 0.6}}, "Si_O_Si_bridges": 43, "oxygens_on_one_Si": 10, "O_O_bonds": 0}, "structure_from_the_learned_potentials": {"cell_angstrom": [10.5, 10.5, 29.0], "elements": "O O O O O O O O O Si O O Si Si O Si Si Si O O O O O O O Si O O O O O Si O O O O O O O O O O Si Si Si O Si O O O Si O O O Si Si O O Si Si Si O Si O Si Si O O Si O Si Si O Hf O O O O O O O Hf Hf O O O Hf Hf O Hf O O O Hf Hf O Hf O O O Hf O O O O O O Hf O O O O Hf O O Hf O Hf Hf O O O O Hf O Hf O O O O O Hf O Hf Hf O Hf Hf O Hf O Hf O O O Ga O O V O Ga V O O O O Ga V O Ga O O O O V O O O", "tags": "100100010010101110101101110110001101111000110010000000101110111110110000222121121221112121122211111112121211212221111122122112111222221221222122111111111111111111111111", "positions_angstrom": [[2.536, 2.496, 9.957], [7.977, 2.748, 6.728], [0.426, 9.484, 7.31], [0.693, 9.912, 16.035], [2.584, 2.646, 5.6], [4.185, 0.449, 6.061], [9.515, 9.741, 5.123], [1.656, 5.462, 9.805], [2.039, 4.202, 7.626], [7.746, 1.691, 7.923], [0.647, 9.602, 11.539], [6.371, 1.012, 7.466], [3.4, 1.883, 8.768], [0.568, 9.525, 5.684], [5.5, 7.236, 18.053], [5.106, 4.374, 9.024], [1.655, 4.964, 11.359], [9.56, 9.828, 8.098], [6.562, 0.056, 11.318], [1.297, 8.131, 5.186], [8.335, 6.248, 10.009], [4.359, 0.736, 9.371], [8.597, 4.931, 5.486], [9.165, 8.095, 11.819], [7.55, 1.92, 9.553], [2.485, 2.24, 11.55], [0.085, 3.268, 6.098], [6.748, 7.716, 11.774], [5.188, 4.219, 10.639], [8.351, 9.051, 7.342], [9.152, 0.88, 7.928], [5.559, 10.349, 6.719], [3.794, 2.778, 12.339], [0.81, 5.952, 12.282], [2.138, 6.81, 7.362], [2.515, 0.666, 11.868], [9.565, 9.207, 9.545], [7.422, 2.496, 12.12], [1.332, 3.407, 11.812], [9.245, 4.48, 8.07], [2.243, 1.184, 7.752], [7.773, 6.522, 7.437], [8.123, 6.872, 11.52], [5.938, 9.104, 11.673], [9.147, 3.828, 6.562], [1.614, 5.299, 5.303], [4.431, 4.233, 12.048], [8.038, 7.598, 5.101], [1.598, 0.23, 5.35], [6.657, 4.666, 8.697], [1.607, 3.85, 6.108], [4.051, 5.562, 8.62], [10.165, 6.702, 6.466], [6.602, 9.758, 5.58], [7.618, 1.292, 11.08], [1.216, 6.734, 6.027], [2.7, 8.476, 12.428], [5.12, 9.316, 13.074], [4.273, 9.624, 9.301], [2.69, 1.112, 6.183], [5.689, 5.828, 18.924], [3.197, 5.306, 11.93], [9.64, 9.477, 11.12], [4.988, 8.765, 10.437], [2.221, 9.618, 11.385], [8.066, 5.465, 8.618], [4.478, 3.036, 8.307], [8.991, 0.442, 11.394], [8.619, 6.443, 6.064], [5.19, 9.317, 7.951], [2.451, 5.576, 8.374], [8.099, 9.102, 5.73], [5.604, 3.978, 22.082], [4.135, 7.479, 23.469], [2.839, 2.232, 23.844], [7.069, 9.155, 20.176], [5.281, 9.228, 23.895], [8.998, 3.571, 17.875], [9.673, 1.979, 20.183], [8.134, 3.98, 21.892], [3.818, 2.711, 18.367], [6.721, 5.728, 22.373], [1.47, 2.232, 22.37], [7.266, 0.659, 18.502], [9.418, 5.61, 19.967], [4.158, 9.008, 19.639], [1.472, 9.23, 22.367], [2.007, 6.961, 13.492], [0.032, 2.228, 23.896], [3.034, 0.474, 19.802], [7.833, 3.616, 14.667], [2.84, 9.233, 23.842], [2.838, 5.735, 23.843], [4.134, 0.479, 23.472], [8.784, 3.655, 19.929], [4.988, 0.821, 19.674], [5.877, 2.258, 18.485], [8.112, 7.32, 15.346], [6.139, 4.418, 18.243], [0.898, 2.246, 16.26], [5.778, 9.655, 18.661], [2.885, 7.48, 21.885], [1.979, 2.205, 20.27], [5.279, 5.728, 23.895], [2.241, 0.284, 17.962], [8.089, 5.732, 23.849], [6.996, 2.646, 20.159], [8.69, 0.261, 19.788], [0.354, 3.981, 22.083], [4.982, 0.587, 17.142], [0.356, 7.481, 22.082], [0.033, 9.23, 23.895], [9.385, 7.48, 23.475], [6.707, 6.059, 20.181], [2.062, 7.698, 18.065], [7.577, 4.548, 16.604], [3.263, 6.032, 14.606], [3.332, 1.639, 16.594], [4.133, 3.978, 23.473], [8.135, 0.48, 21.89], [1.691, 9.3, 20.166], [8.091, 2.232, 23.85], [8.136, 7.479, 21.891], [2.628, 4.02, 19.605], [9.935, 0.454, 17.997], [6.722, 2.231, 22.375], [1.492, 4.288, 18.087], [7.313, 8.841, 17.354], [3.957, 3.207, 15.602], [2.884, 0.481, 21.886], [5.606, 0.481, 22.083], [9.387, 0.479, 23.473], [0.356, 0.48, 22.079], [1.47, 5.732, 22.369], [2.953, 7.365, 19.74], [5.281, 2.229, 23.899], [6.722, 9.23, 22.372], [0.811, 9.188, 18.212], [5.608, 7.479, 22.082], [9.384, 3.98, 23.476], [8.09, 9.233, 23.848], [8.443, 7.204, 19.622], [2.882, 3.981, 21.888], [0.032, 5.731, 23.897], [6.035, 5.648, 15.821], [4.548, 4.838, 15.042], [1.764, 5.766, 20.315], [5.464, 4.557, 13.255], [6.695, 7.553, 16.514], [9.764, 5.147, 16.017], [0.159, 3.815, 17.055], [9.754, 6.913, 15.833], [6.283, 0.646, 14.532], [10.054, 7.708, 17.258], [8.187, 5.632, 12.526], [0.457, 7.362, 14.728], [7.355, 4.112, 12.964], [10.348, 0.785, 16.368], [8.99, 0.937, 15.357], [7.44, 1.874, 15.188], [5.468, 8.497, 15.612], [6.76, 2.654, 16.687], [4.158, 5.607, 19.473], [7.807, 6.34, 17.738], [5.069, 9.994, 14.675], [2.705, 9.368, 9.818], [9.633, 8.924, 19.532], [3.581, 0.21, 14.965]]}, "structure_after_r2SCAN": {"cell_angstrom": [10.5, 10.5, 29.0], "elements": "O O O O O O O O O Si O O Si Si O Si Si Si O O O O O O O Si O O O O O Si O O O O O O O O O O Si Si Si O Si O O O Si O O O Si Si O O Si Si Si O Si O Si Si O O Si O Si Si O Hf O O O O O O O Hf Hf O O O Hf Hf O Hf O O O Hf Hf O Hf O O O Hf O O O O O O Hf O O O O Hf O O Hf O Hf Hf O O O O Hf O Hf O O O O O Hf O Hf Hf O Hf Hf O Hf O Hf O O O Ga O O V O Ga V O O O O Ga V O Ga O O O O V O O O", "tags": "100100010010101110101101110110001101111000110010000000101110111110110000222121121221112121122211111112121211212221111122122112111222221221222122111111111111111111111111", "positions_angstrom": [[2.602, 2.588, 9.945], [7.977, 2.748, 6.728], [0.426, 9.484, 7.31], [1.28, 10.194, 16.012], [2.584, 2.646, 5.6], [4.185, 0.449, 6.061], [9.515, 9.741, 5.123], [1.709, 5.512, 9.829], [2.039, 4.202, 7.626], [7.746, 1.691, 7.923], [0.753, 9.431, 11.561], [6.371, 1.012, 7.466], [3.41, 1.924, 8.744], [0.568, 9.525, 5.684], [6.141, 7.49, 18.028], [5.104, 4.368, 8.994], [1.749, 5.075, 11.399], [9.56, 9.828, 8.098], [6.833, 0.024, 11.25], [1.297, 8.131, 5.186], [8.384, 6.282, 9.974], [4.386, 0.795, 9.35], [8.597, 4.931, 5.486], [9.112, 8.207, 11.813], [7.6, 1.965, 9.54], [2.519, 2.338, 11.539], [0.085, 3.268, 6.098], [6.735, 7.663, 11.698], [5.18, 4.156, 10.596], [8.351, 9.051, 7.342], [9.152, 0.88, 7.928], [5.559, 10.349, 6.719], [3.838, 2.823, 12.36], [1.007, 6.129, 12.329], [2.138, 6.81, 7.362], [2.442, 0.762, 11.817], [9.622, 9.223, 9.545], [7.59, 2.528, 12.085], [1.401, 3.522, 11.823], [9.245, 4.48, 8.07], [2.243, 1.184, 7.752], [7.773, 6.522, 7.437], [8.17, 6.919, 11.48], [6.092, 9.145, 11.656], [9.147, 3.828, 6.562], [1.614, 5.299, 5.303], [4.545, 4.246, 12.056], [8.038, 7.598, 5.101], [1.598, 0.23, 5.35], [6.657, 4.666, 8.697], [1.607, 3.85, 6.108], [4.051, 5.562, 8.62], [10.165, 6.702, 6.466], [6.602, 9.758, 5.58], [7.806, 1.33, 11.049], [1.216, 6.734, 6.027], [2.982, 8.649, 12.405], [5.417, 9.458, 13.108], [4.313, 9.684, 9.304], [2.69, 1.112, 6.183], [6.293, 6.089, 18.903], [3.327, 5.366, 11.969], [9.744, 9.515, 11.114], [5.044, 8.917, 10.48], [2.304, 9.685, 11.367], [8.066, 5.465, 8.618], [4.485, 3.054, 8.227], [9.234, 0.553, 11.332], [8.619, 6.443, 6.064], [5.19, 9.317, 7.951], [2.451, 5.576, 8.374], [8.099, 9.102, 5.73], [6.25, 4.277, 22.051], [4.78, 7.777, 23.438], [3.484, 2.53, 23.813], [7.699, 9.446, 20.124], [5.927, 9.527, 23.864], [9.539, 3.868, 17.816], [10.257, 2.306, 20.125], [8.78, 4.278, 21.861], [4.416, 3.008, 18.364], [7.366, 6.027, 22.342], [2.116, 2.53, 22.338], [7.865, 0.962, 18.482], [10.035, 5.93, 19.884], [4.771, 9.29, 19.592], [2.117, 9.529, 22.336], [2.408, 7.068, 13.419], [0.678, 2.527, 23.865], [3.64, 0.756, 19.787], [8.224, 3.767, 14.568], [3.485, 9.532, 23.811], [3.484, 6.033, 23.812], [4.78, 0.777, 23.441], [9.36, 3.972, 19.872], [5.595, 1.105, 19.676], [6.461, 2.547, 18.473], [8.655, 7.607, 15.275], [6.742, 4.704, 18.178], [1.485, 2.527, 16.246], [6.374, 9.971, 18.629], [3.53, 7.779, 21.854], [2.592, 2.496, 20.247], [5.925, 6.026, 23.863], [2.806, 0.592, 17.959], [8.734, 6.03, 23.817], [7.584, 2.961, 20.131], [9.293, 0.564, 19.75], [1.0, 4.28, 22.052], [5.543, 0.877, 17.166], [1.001, 7.779, 22.05], [0.678, 9.529, 23.864], [10.031, 7.778, 23.444], [7.342, 6.322, 20.131], [2.674, 8.007, 18.01], [8.102, 4.78, 16.484], [3.718, 6.271, 14.57], [3.878, 1.917, 16.601], [4.779, 4.276, 23.442], [8.78, 0.779, 21.859], [2.307, 9.576, 20.131], [8.736, 2.531, 23.818], [8.782, 7.778, 21.859], [3.216, 4.305, 19.566], [10.516, 0.766, 17.957], [7.367, 2.529, 22.343], [2.053, 4.556, 18.065], [7.884, 9.158, 17.266], [4.468, 3.491, 15.614], [3.53, 0.779, 21.855], [6.252, 0.779, 22.051], [10.033, 0.777, 23.442], [1.001, 0.779, 22.047], [2.115, 6.03, 22.338], [3.539, 7.67, 19.704], [5.927, 2.528, 23.868], [7.368, 9.528, 22.341], [1.413, 9.478, 18.156], [6.254, 7.778, 22.05], [10.03, 4.278, 23.445], [8.736, 9.531, 23.816], [9.052, 7.511, 19.571], [3.527, 4.279, 21.857], [0.677, 6.029, 23.866], [6.563, 5.898, 15.725], [5.031, 5.114, 15.013], [2.384, 6.066, 20.278], [5.674, 4.59, 13.171], [7.281, 7.82, 16.5], [10.313, 5.392, 15.928], [0.712, 4.101, 17.026], [10.269, 7.172, 15.824], [6.824, 0.75, 14.527], [10.638, 7.997, 17.22], [8.335, 5.691, 12.474], [0.955, 7.612, 14.711], [7.559, 4.149, 12.906], [10.931, 1.074, 16.326], [9.573, 1.222, 15.31], [7.944, 2.027, 15.181], [5.962, 8.744, 15.64], [7.324, 2.882, 16.662], [4.765, 5.892, 19.44], [8.42, 6.62, 17.607], [5.532, 10.175, 14.683], [2.751, 9.419, 9.793], [10.244, 9.224, 19.492], [4.092, 0.466, 15.026]]}, "run_times": ["melt and quench of 2 cells with the learned potential PET-MAD, 64 runs (168 atoms): 2,579 to 6,578 s each on 4 vCPUs (AMD EPYC, Intel Xeon).", "r²SCAN relaxation, 128 runs (168 atoms): 126 to 1,663 s each on 16 vCPUs (AMD EPYC, Intel Xeon).", "HSE06 single point, 4 runs (168 atoms): 616 to 1,709 s each on 16 vCPUs (AMD EPYC, Intel Xeon)."]}